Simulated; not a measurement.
{"formula": "Ag3Ni(PO4)2", "space_group": "C2/m", "property": "orbital make-up of the electronic states", "method": {"name": "r²SCAN+U (U = 2.4 eV on Ni), with Löwdin's projections of the states", "program": "our DFT code", "known_error": "In our tests on eleven compounds of Cr to Ni, VASP's U, which acts on other orbitals than our DFT code's, gave the d states 1 to 9 points more of the valence edge, in one made the lowest empty state another band's, and moved the d states' centre up by up to 0.4 eV and the anion's p down by up to 0.6 in the five where those were compared, while another choice of orbitals often changes a share by 10 to 60% of itself."}, "notes": ["Our DFT code projects the states on free atoms' orbitals, made orthogonal by Löwdin's method, and our own script averages over energy, so counts and shares are approximate.", "A shell's centre is the mean energy of the middle 80% of its filled states, over all its element's atoms, and its marks are the means around their 10% and 90% points. Its count includes its share of the bonds, so a formally empty shell has one too.", "What a shell has below the lowest energy that is counted, as in the 2s bands of N, O and F, is left out, so its count can be short.", "Energies are from the Fermi level, and states are counted down to −12 eV. A shell may have gaps between its marks, so its centre is a mean and needn't be a level. Weight in a distant band can pull a mark far out, and the centre too.", "The U lowers the filled states of the shell that it acts on and raises the empty ones, so these figures depend on its size.", "Densities of states are of both spins, and are converged to about 5%, except beside narrow peaks and in dips. Those at the Fermi level are averaged over about 0.1 eV, so beside a steep edge they take in its tail.", "The rest of the states lies in shells that aren't named, such as most elements' outer s, or in no orbital, as between the atoms. Most metals' empty p shells aren't projected on, so their neighbours' counts and shares take in part of that weight.", "The remaining notes are on the crystal's structure and ground state.", "r²SCAN+U can choose the wrong magnetic order, or give one to a crystal that really has none."], "caution": "The crystal's structure or ground state is in some doubt; see the notes after the results.", "structure": {"cell": {"a": 8.725, "b": 5.494, "c": 6.843, "beta": 94.24}, "sites": [["Ag", "2a", 0, 0, 0], ["Ag", "4i", 0.3157, 0, 0.7695], ["Ni", "2c", 0, 0, 0.5], ["P", "4i", 0.3406, 0, 0.2794], ["O", "4i", 0.2287, 0, 0.4408], ["O", "4i", 0.2463, 0, 0.0784], ["O", "8j", 0.0545, 0.2711, 0.71]], "relaxed_in": "r²SCAN+U (U = 2.4 eV on Ni)", "starting_structure": "a calculated one, made by putting other elements into a structure from the Materials Project or the Crystallography Open Database and relaxing it with the learned potential PET-OMat"}, "values": {"filled_shells": {"Ag 4d": {"electrons_per_atom": 9.8, "centre_eV": -2.01, "lower_mark_eV": -4.0, "upper_mark_eV": -0.7}, "Ni 3d": {"electrons_per_atom": 8.2, "centre_eV": -3.16, "lower_mark_eV": -5.8, "upper_mark_eV": -1.7}, "P 3p": {"electrons_per_atom": 1.1, "centre_eV": -6.05, "lower_mark_eV": -7.0, "upper_mark_eV": -2.8}, "O 2p": {"electrons_per_atom": 5.1, "centre_eV": -3.85, "lower_mark_eV": -7.2, "upper_mark_eV": -0.9}}, "states_at_the_fermi_level_per_eV_per_atom": 0.26, "mean_states_per_eV_per_atom_in_ranges_from_the_fermi_level": {"−1.5 to 0 eV": 0.81, "−0.3 to 0 eV": 0.45, "0 to 0.3 eV": 0.21, "0 to 1.5 eV": 0.048}, "shares_at_the_fermi_level_percent": {"Ag 4d": 51, "O 2p": 44, "Ni 3d": 1, "P 3p": 1, "the rest": 4}, "states_at_the_fermi_level_per_eV_per_atom_of_its_element": {"Ag 4d": 0.63, "Ni 3d": 0.035, "P 3p": 0.012, "O 2p": 0.2}}, "ground_state": {"method": "r²SCAN+U", "program": "our DFT code", "energy_above_hull_meV_per_atom": 21, "magnetic_order": "ferromagnetic"}, "notes_on_the_results": {"notes": ["Within 1.5 eV of the Fermi level the density of states, per eV and atom and averaged over about 0.1 eV, is highest (1.37) at the lower end of that range. Within 1.5 eV of the Fermi level it is lowest (0.000) at +1.45 eV.", "The remaining notes are on the crystal's structure and ground state.", "The electrons with a U may settle in several states, and this is the lowest that a search found in this cell.", "The ground state's Fermi level lies about 0.4 eV below a gap of about 2.1 eV, with 1 hole between them for every 14 atoms.", "The crystal comes out as a metal with its U, which suits insulators: a U favours moments, and an order of charges or orbitals that would open a gap can be missed."]}, "run_times": {"this_property": ["Our DFT code, r²SCAN+U single point with density of states (14 atoms, 320 k-points, 1,960-point k-mesh for the density of states, spin-polarised): 1.7 min on 16 vCPUs (AMD EPYC)."]}}